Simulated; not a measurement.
{"formula": "Ca5Nb4O15", "space_group": "P-3m1", "property": "vacancy", "of": {"defect": "Nb vacancy", "charge": 0}, "method": {"name": "r²SCAN supercell, relaxed in a fixed cell", "program": "dft", "known_error": "In 25 pure metals the vacancy's energy was 0.3 eV from the measured one on average and up to 1.1 eV off, and five vacancies other than O's in compounds with a gap were 0.2 to 1.1 eV too low; no alloy or metallic compound was checked, and of magnetic compounds only two oxides, whose O vacancies were 0.3 and 0.9 eV too high."}, "notes": ["Only the neutral defect was calculated, though in a crystal with a gap a charged one may cost less.", "An element's sites are numbered in the order in which the structure lists them.", "The remaining notes are on the crystal's structure and ground state.", "In a wide-gap oxide of Ti, V, Nb, Ta, Mo or W, the gap in r²SCAN is typically 0 to 15% below the measured edge of absorption, by our tests."], "caution": "Some of these results are doubtful; see the notes after them.", "structure": {"cell": {"a": 5.576, "c": 11.302}, "sites": [["Ca", "1a", 0, 0, 0], ["Ca", "2d", "1/3", "2/3", 0.2349], ["Ca", "2d", "1/3", "2/3", 0.549], ["Nb", "2c", 0, 0, 0.3218], ["Nb", "2d", "1/3", "2/3", 0.894], ["O", "3e", 0.5, 0, 0], ["O", "6i", 0.1629, 0.8371, 0.8048], ["O", "6i", 0.1727, 0.8273, 0.3948]], "relaxed_in": "r²SCAN", "starting_structure": "a guess, made by putting other elements into another crystal's structure, and relaxing or resizing it with learned potentials"}, "values": {"formation_energy_with_its_atom_put_in_its_element_eV": null, "element_as": null, "change_of_net_moment_muB": null}, "ground_state": {"method": "r²SCAN", "program": "dft", "energy_above_hull_meV_per_atom": 94, "magnetic_order": "none"}, "notes_on_the_results": {"notes": ["Those differ slightly, which adds to the error of any difference between the runs, and can by itself fail a check.", "Its energy isn't settled. Of the 54 atoms over 5.3 Å away, it moves 16 by more than the 0.5 Å that is allowed. The largest such move is O's 0.69 Å, so the supercell may be too small for it, or the crystal unstable. The crystal itself has a lower form, into which the defect lets it relax. With the atom put back, the supercell of 96 atoms relaxes to 65 meV per atom under the crystal, or 6.20 eV in all. There O has moved furthest, by 0.69 Å, and to within 0.1 Å the space group is P2_1. In a supercell of 96 atoms that repeats every 11.2 Å, the calculation gave 12.88 eV for the vacancy on Nb1, against bcc Nb (space group Im-3m). The vacancy is set against the supercell relaxed without it, which lies 6.20 eV under the undistorted crystal. The cell's net moment changed by 1.00 μB. A lone vacancy's energy in this crystal may be very different, so nothing here counts as a value. A learned potential (PET-OMat) finds the crystal itself ready to distort, as DFT does, so DFT started from the undistorted crystal. There was no general search for other minima, and one may be lower. 16 further starting structures for DFT had a new bond or two between the vacancy's anions, or one anion moved into the empty site. One of the second kind gave the lowest form. Its lead over the other forms may include the crystal's own gain."]}, "run_times": {"this_property": ["The learned potential PET-OMat, relaxations of a supercell with a vacancy (95 atoms, 2 defect positions): 2.7 min on 16 vCPUs (Intel Xeon).", "r²SCAN relaxation in a fixed cell, 37 runs (9 k-points): from 65 s (95 atoms, 9 steps) to 5.0 min (95 atoms, spin-polarised, 16 steps) on 16 vCPUs, summing to 88 min.", "r²SCAN single point, 37 runs: from 42 s to 4.4 min (both of those: 95 atoms, 9 k-points, spin-polarised) on 16 vCPUs, summing to 47 min.", "r²SCAN single point, 2 runs (24 atoms): 11 s (36 k-points) and 17 s (72 k-points) on 4 vCPUs (Intel Xeon).", "r²SCAN single point (95 atoms, 9 k-points, spin-polarised): 3.4 min on 16 vCPUs (Intel Xeon).", "Together these used 38 vCPU-hours.", "Its runs, timed or not, include those on the perfect crystal, but not any shared ones behind its element's energy."]}}